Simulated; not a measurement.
{"formula": "Y2Au3Sn2", "space_group": "R-3m", "property": "Mössbauer parameters", "of": {"nucleus": "119Sn"}, "method": {"name": "r²SCAN", "program": "dft", "known_error": "In our tests its isomer shifts missed 27 measured ones by 0.12 mm/s on average, and its splittings were typically a quarter off, and too large for tin(II)."}, "notes": ["The parameters are for atoms at rest. Velocities are for the γ ray of 23.87 keV. The splitting has the sign of eQVzz, for the excited level's tabulated quadrupole moment Q of −132 mb (Stone, IAEA, INDC(NDS)-0833, 2021). A site's number counts its element's sites in the structure's order.", "The isomer shift is against CaSnO₃ or SnO₂, from the density at the nucleus by a straight line that is fitted to the measured shifts of 27 sites. How well it ranks similar crystals hasn't been tested.", "Spin–orbit coupling is left out, which can move the gradients at and beside Au and Sn. In our tests it moved some heavy elements' by next to nothing, and Bi's in Bi₂Se₃ by over half."], "values": {"sites": {"Sn1": {"isomer_shift_mm_per_s": 1.87, "quadrupole_splitting_mm_per_s": 0.2, "Vzz_1e21_V_per_m2": -2.47, "asymmetry": 0, "Vzz_axis": "along c (towards a neighbouring Au)"}, "Sn2": {"isomer_shift_mm_per_s": 1.68, "quadrupole_splitting_mm_per_s": -0.67, "Vzz_1e21_V_per_m2": 8.12, "asymmetry": 0, "Vzz_axis": "along c (towards a neighbouring Au)"}}, "mean_isomer_shift_mm_per_s": 1.77}, "structure": {"cell": {"a": 4.793, "c": 47.289}, "sites": [["Y", "3a", 0, 0, 0], ["Y", "3b", 0, 0, 0.5], ["Y", "6c", 0, 0, 0.0795], ["Au", "6c", 0, 0, 0.1442], ["Au", "6c", 0, 0, 0.3007], ["Au", "6c", 0, 0, 0.4331], ["Sn", "6c", 0, 0, 0.2106], ["Sn", "6c", 0, 0, 0.3724]], "relaxed_in": "r²SCAN", "starting_structure": "a calculated one, made by putting other elements into a structure from the Materials Project or the Crystallography Open Database and relaxing it with the learned potential PET-OMat"}, "ground_state": {"method": "r²SCAN", "program": "dft", "energy_above_hull_meV_per_atom": 65, "magnetic_order": "none"}, "notes_on_the_results": {"notes": ["By Löwdin's projections, Sn1's valence shell holds 1.50 s and 3.17 p electrons, of which the p orbital along the axis of Vzz holds 1.07 electrons, and the two across it 1.05 each on average; Sn2's valence shell holds 1.43 s and 3.25 p electrons, of which the p orbital along the axis of Vzz holds 1.03 electrons, and the two across it 1.11 each on average. These counts move charge from anions to cations, so they compare only between sites with like neighbours, and to about 0.03 electron. In our tests an imbalance of under 0.2 electron followed the gradient poorly. In a few test crystals an s electron was worth about +3.6 mm/s of shift, and a p electron −0.4."]}, "run_times": {"this_property": ["r²SCAN single point with electric field gradients, 2 runs (14 atoms): 12 s (392 k-points) and 20 s (675 k-points) on 16 vCPUs (Intel Xeon).", "r²SCAN single point (14 atoms, 392 k-points): 24 s on 16 vCPUs (Intel Xeon).", "Together these used 15 vCPU-minutes."]}}